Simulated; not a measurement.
{"formula": "ZrCu12", "space_group": "I4/mmm", "property": "vacancy", "of": {"defect": "Zr vacancy", "charge": 0}, "method": {"name": "r²SCAN supercell, relaxed in a fixed cell", "program": "dft", "known_error": "In 25 pure metals the vacancy's energy was 0.3 eV from the measured one on average and up to 1.1 eV off; no alloy or metallic compound was checked, and of magnetic compounds only two oxides, whose O vacancies were 0.3 and 0.9 eV too high."}, "notes": ["It is in a supercell of 52 atoms that repeats every 9.4 Å.", "In the compound the chemical potential of Zr is at most its element's, and wherever it is lower, the vacancy costs less by as much."], "caution": "Some of these results are doubtful; see the notes after them.", "values": {"formation_energy_with_its_atom_put_in_its_element_eV": 2.95, "the_same_with_no_atom_moved_eV": 2.96, "element_as": "ω-Zr (space group P6/mmm, lower in r²SCAN than its usual form)", "change_of_net_moment_muB": 0.0}, "structure": {"cell": {"a": 8.308, "c": 4.71}, "sites": [["Zr", "2a", 0, 0, 0], ["Cu", "8f", 0.25, 0.25, 0.25], ["Cu", "8i", 0.3534, 0, 0], ["Cu", "8j", 0.2846, 0.5, 0]], "relaxed_in": "r²SCAN", "starting_structure": "a calculated one from the Alexandria database"}, "ground_state": {"method": "r²SCAN", "program": "dft", "energy_above_hull_meV_per_atom": 53, "magnetic_order": "none"}, "notes_on_the_results": {"notes": ["The energy with no atom moved is rough, since it adds the gain by relaxing as found on the relaxation's coarser k-points.", "Relaxing moves the nearest atoms: 20 Cu by under 0.01 Å on average.", "The final run's finer k-points raised the vacancy's energy by 0.11 eV, which is included. A learned potential (PET-OMat) gave DFT its first guess. It also pushed the atoms around this vacancy to look for other minima, and the lowest that it reached in that way led DFT to a higher form. Also relaxed: the same site from a pushed guess, 0.29 eV higher (its largest move is Cu's 2.11 Å and its shortest new contact is Cu–Cu at 2.96 Å). That comparison is only on the relaxation's coarser k-points."]}, "run_times": {"this_property": ["The learned potential PET-OMat, relaxations of a supercell with a vacancy (51 atoms, 1 defect position): 30 s on 16 vCPUs (Intel Xeon).", "r²SCAN relaxation in a fixed cell, 3 runs (3×3×3 k-mesh, 4 steps): from 18 s to 36 s (both of those: 51 atoms) on 16 vCPUs (AMD EPYC), summing to 73 s.", "r²SCAN single point, 5 runs (51 atoms): from 26 s to 67 s (both of those: 3×3×3 k-mesh, spin-polarised) on 16 vCPUs (AMD EPYC), summing to 4.0 min.", "r²SCAN single point, 3 runs: from 9 s (13 atoms, 108 k-points) to 34 s (51 atoms, 3×3×3 k-mesh) on 4 vCPUs (Intel Xeon), summing to 76 s.", "Together these used 97 vCPU-minutes.", "Its runs, timed or not, include those on the perfect crystal, but not any shared ones behind its element's energy."]}}